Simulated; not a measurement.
{"formula": "ZnS", "space_group": "R3m", "property": "point defect", "of": {"defect": "Li on Zn's site", "site": ["Zn", "3a", 0, 0, 0]}, "method": {"name": "r²SCAN supercell at one k-point, searched from several starting structures in PBEsol, corrected for its size, and set against HSE06's band edges", "program": "VASP 6.6.1, with our DFT code for the band edges and the permittivity, and pydefect 0.10.1 for the correction", "known_error": "Twenty-four acceptors' levels were 0.26 eV from measured ones on average, and mostly too deep, and localised holes were up to 0.8 eV too deep; formation energies were 0.5 eV off for Schottky and Frenkel pairs, nearly all in halides, and a like calculation of neutral oxygen vacancies was 0.8 eV off."}, "notes": ["The remaining notes are on the crystal's structure and ground state.", "The gap in r²SCAN is typically 20 to 30% too narrow, by our tests."], "caution": "Some of these results are doubtful; see the notes after them.", "structure": {"cell": {"a": 3.807, "c": 46.802}, "sites": [["Zn", "3a", 0, 0, 0], ["Zn", "3a", 0, 0, 0.1334], ["Zn", "3a", 0, 0, 0.2667], ["Zn", "3a", 0, 0, 0.4001], ["Zn", "3a", 0, 0, 0.5335], ["S", "3a", 0, 0, 0.0499], ["S", "3a", 0, 0, 0.1833], ["S", "3a", 0, 0, 0.3166], ["S", "3a", 0, 0, 0.45], ["S", "3a", 0, 0, 0.5834]], "relaxed_in": "r²SCAN", "starting_structure": "a measured one from the Crystallography Open Database"}, "values": {"host_band_gap_eV": 3.42, "stable_charges": [0, -1], "further_charges_may_be_stable": true, "transition_levels": [{"charges": "0/-1", "above_valence_band_eV": 0.42, "below_conduction_band_eV": 3.0}], "formation_energy_with_fermi_level_at_valence_band_top_eV": {"+1": 1.42, "0": 1.1, "-1": 1.52}, "formation_energy_with_fermi_level_in_mid_gap_eV": -0.19, "growth_for_these_energies": {"favours_the_defect": "most", "chemical_potentials_from_elements_at_0_K_eV": {"Li": -2.27, "Zn": -1.96}, "in_equilibrium_with": ["elemental S", "solid Li₂S from the Materials Project"]}, "unpaired_electrons": {"0": 1, "-1": 0}}, "measured": ["Measured on ZnS (phase not stated): defect level above the valence band 150 meV (for Li, acceptor)."], "ground_state": {"method": "r²SCAN", "program": "our DFT code", "energy_above_hull_meV_per_atom": 0, "magnetic_order": "none"}, "notes_on_the_results": {"notes": ["Charges from +1 to −1 were calculated, in a supercell of 70 atoms whose images lie 10.1 Å apart. There, at one k-point, VASP relaxed ten defect structures with PBEsol, and then, with r²SCAN, the best at each charge that the defect held. A relaxation stops, often at its first step in the second functional, once it is predicted to gain under 4 meV more in the first or 8 meV in the second, and that gain is counted. One that runs out of steps may have up to 50 meV left. The size correction (after Kumagai and Oba) uses a static permittivity of 8.3 to 8.7 by axis. Of three sites it is on the one that is lowest at a charge of −1, by 0.00 and 0.01 eV in PBEsol. Its other charges were started only there, and on another site its levels may differ. Of the five sites that Zn has, only three were calculated.", "Aligned by the mean electrostatic potential, HSE06's valence-band top lies 0.46 eV below r²SCAN's, and its conduction-band bottom 0.20 eV above r²SCAN's, whose gap is 2.77 eV with the supercell's settings. Unless it is said below, a deep level stays put while those edges move, so its depth changes by that edge's shift.", "At the level (0/−1) the hole is localised on and around one S (one with 1 Li and 3 Zn neighbours), though it is at the point of spreading. Its energy is taken from the orbital that it empties, in the distorted cell with that orbital filled, since r²SCAN would spread it out, and moves with the valence-band top from r²SCAN to HSE06. In our tests holes that spread this far over their neighbours came out 0.2 to 0.3 eV too deep in a cell of the usual size. It isn't known whether the defect can turn positive, since no starting structure put a second hole into the first one's distortion.", "At a charge of −1, it has 4 S at 2.37 Å, where Zn had 4 S at 2.33 Å. At a charge of 0 the defect has the localised hole. 25% of its orbital is on one S, with 25% in all on three more S nearby. The first S's 3 bonds to Zn, of 2.29 Å, lengthen by 0.03 Å, and its bond to Li, of 2.36 Å, lengthens by 0.25 Å. The S moves 0.18 Å relative to those neighbours.", "At a charge of +1 it or the atoms near it can rearrange, but the best such structure that was found misses being stable by 0.32 eV where it comes nearest: it has 4 S at 2.24 to 2.37 Å, where Zn had 4 S at 2.33 Å, and lies 0.5 Å off the site, and 2 S atoms have moved 0.9 Å off their sites.", "The following capture's numbers are only for information, and aren't settled, since the carrier is loosely trapped, and in GaN such a one's emission came out 0.8 eV too low. At a charge of 0 the defect can capture an electron from the conduction-band bottom, which frees 3.00 eV. The atoms then move, by 2.1 amu^½ Å in mass-weighted distance, and give 0.37 eV to phonons, so the emission peaks at 2.63 eV. Of that relaxation, 0.12 eV is the correction for the cell's size, mostly for the ions' polarisation beyond it. The motion and its forces are only those within the cell. By the forces that set off that motion, the phonons' mean energy is 33 meV, and so the Huang–Rhys factor is 11. That makes the band 0.26 eV wide at half its height in the cold, and 0.35 eV at 300 K. The two states' parabolas cross 4.7 eV up, which is the classical barrier to capture without light. Any error in HSE06's gap passes into these energies.", "With the Fermi level less than 1.90 eV below the conduction-band bottom its energy is below zero, so it would form until it had pushed the Fermi level back.", "Only the nearest neighbours are listed, so longer bonds may be left out. HSE06 often makes so wide a gap too narrow, by a few tenths of an eV or, in the widest, by over 2 eV, so levels may lie further from one edge or both than is given, and one just inside the true gap may be missed. The edges' error also passes into the formation energies of charged states, and of those with a shallow or localised carrier.", "Another form of this crystal is 2 meV per atom lower, so this one may be unstable to a distortion that this supercell can't hold."]}, "run_times": {"this_property": ["Our DFT code, r²SCAN single point (10 atoms, 64 k-points): 6 s on 4 vCPUs (Intel Xeon).", "Our DFT code, HSE06 single point (10 atoms, 64 k-points): 31 s on 16 vCPUs (Intel Xeon).", "Our DFT code, r²SCAN single point with band energies (10 atoms, 121 k-points, bands at 4 k-points): 17 s on 4 vCPUs (Intel Xeon).", "Our DFT code, r²SCAN DFPT Γ-point phonons, permittivity and Born charges with their ground state (10 atoms, 100 k-points, 240-point k-mesh for the field's response in a reduced basis): 8.2 min on 16 vCPUs (Intel Xeon).", "pydefect, finite-size charge corrections, 13 runs: 2 to 3 s each on 4 vCPUs (AMD EPYC), summing to 30 s.", "Its runs, timed or not, include those on the perfect crystal, and any on an element, but not those behind its hull of competing phases."]}}